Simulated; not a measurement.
{"formula": "GdErO2Se", "space_group": "P3m1", "property": "band gap", "method": {"name": "HSE06, without phonons or spin–orbit coupling", "program": "our DFT code", "known_error": "In our tests on six semiconductors with 4f electrons in the core, HSE06's gap was narrower than the measured one, mostly an edge of absorption, by 0.35 eV on average and by up to 0.6."}, "notes": ["Whether the gap is direct is judged in the zone of the magnetic cell, which is 4 times as large as the crystal's primitive cell and folds its bands.", "Real 4f levels can lie within the gap, and absorb light below it.", "HSE06 with spin–orbit coupling isn't set up here for magnets.", "The remaining notes are on the crystal's structure and ground state.", "Er is calculated as trivalent, with its 4f electrons held in the core, so their moment and levels are left out. Its PAW file is pslibrary's, regenerated with an added f projector that was set by agreement with VASP.", "r²SCAN can choose the wrong magnetic order, or give one to a crystal that really has none."], "structure": {"cell": {"a": 3.835, "c": 6.801}, "sites": [["Gd", "1a", 0, 0, 0], ["Er", "1b", "1/3", "2/3", 0.4184], ["O", "1a", 0, 0, 0.3402], ["O", "1b", "1/3", "2/3", 0.0902], ["Se", "1c", "2/3", "1/3", 0.7052]], "relaxed_in": "r²SCAN", "starting_structure": "a calculated one from the Open Quantum Materials Database"}, "values": {"band_gap_eV": 3.18, "gap_type": "indirect", "least_direct_gap_eV": 3.29, "band_gap_with_spin_orbit_eV": null}, "ground_state": {"method": "r²SCAN", "program": "our DFT code", "energy_above_hull_meV_per_atom": 7, "band_gap_eV": 2.5, "magnetic_order_without_the_4f_moments_of_Er": "antiferromagnetic"}, "run_times": {"this_property": ["Our DFT code, HSE06 single point with band energies (20 atoms, 24 k-points, bands at 3 k-points, spin-polarised): 5.2 min on 16 vCPUs (AMD EPYC)."]}}